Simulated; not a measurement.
{"material": "amorphous La₅₃Te₄₇ oxide", "nominal_atomic_percent": {"La": 19.38, "O": 63.44, "Te": 17.18}, "how_its_cells_were_made": "The learned potential PET-MAD-S 1.6 cooled 6 melts of about 101 atoms (starting temperature 3400 to 3800 K) at 75 to 250 K/ps, with its pressure corrected to DFT's, to 45% of their starting temperature, and then to 300 K in a few ps. VASP, in r²SCAN+rVV10 without spin, then relaxed each glass's atoms and volume at 0 K. Springs kept the hot anions from pairing. So fast a quench leaves more disorder than a real glass has, and the composition may really crystallise or unmix.", "cell": "Number 3 of 6. One cell's values scatter about the glass's.", "atoms_in_the_cell": {"La": 20, "O": 66, "Te": 18}, "structure": {"method": "A learned potential's quench, last relaxed in r²SCAN+rVV10 by our DFT code.", "cubic_cell_side_angstrom": 12.075, "positions_angstrom": {"La": [[0.67, 5.5, 6.52], [1.48, 2.71, 9.14], [8.36, 2.11, 0.91], [5.59, 11.23, 0.47], [6.06, 9.09, 6.87], [9.53, 3.52, 9.7], [1.31, 2.96, 3.66], [10.08, 6.95, 0.94], [3.28, 11.53, 9.86], [1.37, 6.65, 2.47], [3.31, 11.88, 5.8], [7.98, 11.88, 9.36], [7.88, 8.1, 9.93], [2.94, 3.07, 0.3], [9.75, 4.48, 3.82], [11.96, 0.8, 11.72], [5.66, 2.5, 10.05], [3.63, 5.84, 9.16], [6.91, 11.36, 3.97], [4.14, 9.05, 3.52]], "O": [[3.77, 1.67, 8.02], [0.42, 6.86, 12.0], [3.05, 11.3, 0.5], [5.09, 7.52, 5.33], [5.51, 4.32, 8.23], [3.01, 8.45, 1.46], [0.66, 7.53, 4.96], [0.71, 11.01, 10.18], [8.17, 7.55, 7.38], [4.43, 9.51, 11.14], [7.98, 5.23, 9.06], [1.65, 1.35, 1.62], [7.94, 1.84, 10.63], [8.64, 4.94, 1.58], [3.06, 6.47, 6.66], [0.05, 0.81, 4.06], [7.67, 6.78, 11.98], [2.54, 4.01, 7.43], [10.56, 0.39, 1.64], [2.1, 5.06, 4.6], [0.64, 9.77, 7.55], [9.82, 8.84, 11.6], [7.35, 0.22, 1.79], [8.91, 8.43, 2.44], [2.73, 2.08, 5.46], [9.84, 9.1, 8.78], [11.26, 3.09, 2.24], [5.9, 9.94, 2.47], [0.67, 3.16, 11.51], [3.64, 6.79, 11.35], [1.05, 5.5, 9.35], [10.99, 6.83, 7.51], [11.21, 5.95, 2.68], [9.83, 11.65, 11.18], [7.69, 9.21, 4.88], [6.71, 3.33, 2.48], [3.56, 6.77, 3.42], [1.38, 4.42, 1.59], [5.05, 10.47, 5.2], [3.48, 11.9, 3.2], [9.26, 3.89, 6.1], [6.98, 9.88, 8.76], [1.96, 10.01, 4.63], [6.91, 4.03, 11.7], [0.22, 8.91, 2.62], [7.56, 10.27, 11.45], [11.74, 3.8, 5.19], [5.89, 6.98, 8.46], [10.46, 5.86, 10.5], [2.32, 1.31, 10.76], [11.42, 3.64, 7.93], [3.82, 3.3, 2.7], [9.16, 1.94, 7.9], [5.07, 1.77, 0.76], [10.3, 2.83, 11.84], [3.59, 10.23, 7.67], [8.63, 6.5, 4.51], [9.3, 1.87, 3.74], [6.51, 1.3, 8.13], [7.93, 11.98, 6.2], [1.47, 0.33, 7.88], [5.55, 1.14, 5.52], [11.56, 1.26, 9.47], [5.4, 0.2, 10.41], [2.48, 8.07, 9.0], [3.59, 3.82, 10.31]], "Te": [[9.91, 8.29, 7.11], [3.93, 5.89, 5.05], [0.2, 9.27, 4.44], [2.05, 11.63, 2.03], [6.87, 5.56, 7.61], [10.54, 2.61, 6.58], [7.21, 1.62, 6.44], [11.99, 11.58, 8.57], [3.93, 2.96, 6.66], [9.18, 10.4, 0.36], [10.4, 0.36, 3.51], [5.28, 2.13, 2.64], [2.28, 8.84, 7.32], [12.02, 6.85, 10.13], [6.9, 5.37, 0.9], [7.61, 7.78, 3.63], [11.63, 4.11, 0.7], [2.92, 8.49, 11.64]]}}, "density": {"method": "The volume that VASP's r²SCAN+rVV10 gave after the learned potential's quench.", "known_error": "It was 4% from the measured density (root mean square) in 45 oxide glasses and dense films.", "g_per_cm3": 5.78}, "thermal_conductivity": {"method": "Calculated by the harmonic theory of Allen and Feldman, in r²SCAN+rVV10 without spin, by our plane-wave PAW DFT code. That relaxed the cell's atoms again at its volume, to 0.003 eV/Å, and found its force constants by perturbation theory, at 500 eV and Γ. They were interpolated to 4×4×4 wavevectors, with the long-ranged forces of the Born charges. A mode's diffusivity sums its couplings to the others by the heat flux, and we gave that sum's delta function a Gaussian's standard deviation of 0.76 meV, which is four spacings of the lower half of the modes. The modes have Bose–Einstein statistics, and the structure is frozen at every temperature. Anharmonicity, the long free paths of sound waves, any electrons' heat and a film's interfaces are left out.", "known_error": "It usually reads low, and it failed its check on films. For about 55 bulk oxide glasses at room temperature, it gave a median 0.8 of the measured value, and 0.65 to 1.1 for eight in ten. About a quarter of those were measured as diffusivities, which we multiplied by our own heat capacities. For 19 oxide and nitride films the median was 0.8 too, but that range was 0.5 to 1.6, and it predicted the changes between one laboratory's films no better than assuming none. In–Zn and In–Ga–Zn oxides read 0.45 to 0.75, and no oxide of Hf or Zr could be checked. Other temperatures are nearly unchecked, and the cold values can be much lower still, as Si₃N₄'s was at 100 K.", "cautions": ["Some of these results are doubtful; see the notes after them."], "at_300_k_w_per_m_k": 0.524, "along_x_y_and_z_at_300_k_w_per_m_k": [0.491, 0.529, 0.551], "by_temperature_w_per_m_k": {"100 K": 0.324, "150 K": 0.407, "200 K": 0.462, "250 K": 0.498, "300 K": 0.524, "400 K": 0.554, "500 K": 0.571, "600 K": 0.581}, "notes_on_the_results": {"cautions": ["In this cell, some interpolated modes away from Γ are imaginary, and are left out."]}}, "dielectric_response": {"method": "Perturbation theory in r²SCAN+rVV10 by our DFT code, on a shifted 2×2×2 mesh, with the ions' part from the harmonic modes at Γ. One soft mode can dominate that part in a cell.", "known_error": "These weren't themselves checked against measurements. In 356 oxide cells both constants were a median 2% above those of a method in VASP, whose static constant erred by about 25% against measured oxides. That one was 1.6 to 1.8 times too high for five of nine films with much La or Zr, and only 0.4 to 0.6 of the four highest measured constants, those of Nb₂O₅, SrTa₂O₆, LaLuO₃ and a bismuth borate.", "electronic_dielectric_constant": 4.1, "static_dielectric_constant": 18.2, "mean_born_charges_e": {"La": 4.22, "O": -2.21, "Te": 3.4}}, "notes_on_the_results": {"remarks": ["1 of the 6 melts showed Bragg peaks at first, and ended amorphous only when cooled again, faster."]}, "run_times": ["r²SCAN+rVV10 relaxation, perturbation theory with a field and Allen–Feldman sums in our DFT code (104 atoms): 876 s on 16 vCPUs (AMD EPYC)."]}